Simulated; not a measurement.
{"formula": "Ru5InSi4", "space_group": "P4/mmm", "property": "optical response and colour of a metal", "method": {"name": "r²SCAN", "program": "dft", "known_error": "In our tests on 21 metals, its reflectance near 633 nm missed the measured one by 4 percentage points in the median, but by 19 to 28 in copper, TiN and AuAl₂, and in an earlier test by 38 in VN."}, "notes": ["The spectrum is that of independent particles, without local fields or spin–orbit coupling. The free electrons' damping isn't calculated, but taken as 0.1 eV. The transitions between bands are smeared by 0.1 eV, and their lifetimes, which would smooth peaks and dips, are left out.", "A reflectance is a flat surface's at normal incidence, and the colour is that of its mirror reflection in daylight. They and ε are means over polarisations. The film is free-standing and has that mean ε, and the sunlight is AM1.5G. The sphere is far smaller than the wavelength, and a value for a range is a mean over photon energy. The dip is the lowest clear local minimum from 390 to 750 nm, and its place is only rough.", "The lowest plasmon is taken as the first energy at which ε₁ rises through zero with an ε₂ under 2, or under 5 if that zero is sharp. The strongest peak of energy loss can lie far higher. Over 8 eV ε₁ often grazes zero, so the plasmon can be many eV wide, and another zero could have counted. Its energy hasn't been tested against measurement."], "values": {"unscreened_plasma_energy_of_free_electrons_eV": 5.04, "least_unscreened_plasma_energy_over_polarisations_eV": 3.65, "polarisation_of_plasmon_and_onset": "across c", "lowest_plasmon_eV": 21.67, "interband_onset_eV": null, "reflectance_percent": {"450 nm": 42, "550 nm": 45, "633 nm": 43, "650 nm": 42}, "permittivity_at_633_nm": {"ε1": 5.7, "ε2": 14}, "dip_in_reflectance": {"wavelength_nm": 720, "reflectance_percent": 40}, "interband_ε2": {"0.5 eV": 43, "0.75 eV": 27, "1 eV": 17, "1.25 eV": 12, "1.5 eV": 13, "2 eV": 14, "3 eV": 13, "5 eV": 7.4}, "colour_CIELAB": {"L*": 72, "a*": 0, "b*": 3, "C*": 3}, "sunlight_absorbed_by_an_opaque_piece_percent": 46, "daylight_through_a_10_nm_film_percent": 31, "width_of_hyperbolic_range_eV": 0.0, "absorption_of_a_small_sphere_in_water_um2_per_um3": {"400 to 700 nm": 13, "700 to 1350 nm": 9.1}, "mean_interband_ε2_from_800_to_2500_nm": 20}, "structure": {"cell": {"a": 2.927, "c": 15.39}, "sites": [["Ru", "1a", 0, 0, 0], ["Ru", "2g", 0, 0, 0.1867], ["Ru", "2g", 0, 0, 0.3716], ["In", "1d", 0.5, 0.5, 0.5], ["Si", "2h", 0.5, 0.5, 0.0956], ["Si", "2h", 0.5, 0.5, 0.2881]], "relaxed_in": "r²SCAN", "starting_structure": "a calculated one from the Alexandria database"}, "ground_state": {"method": "r²SCAN", "program": "dft", "energy_above_hull_meV_per_atom": 5, "magnetic_order": "none"}, "notes_on_the_results": {"notes": ["The free electrons' plasma energy is 5.04 eV (5.6 across c and 3.6 along c). The plasmon is given for light polarised across c, where the crystal conducts best. That polarisation's ε₁ first rises through zero at 1.54 eV, but with an ε₂ of 7.4 that is too damped to count as a plasmon. The lowest zero that is sharp, or has little loss, is the plasmon at 21.67 eV.", "For light polarised across c, the ε₂ of the transitions between bands is already over 1 at 0.3 eV, the lowest energy that is looked at, so no onset is given. A clear window, in which it stays under 1 just above the plasmon, is looked for only where the plasmon lies under 5 eV.", "At 633 nm, by axis, ε is 8.0 + 11i across c and 1.0 + 21i along c. Depending on the polarisation, it reflects 38% across c and 54% along c, a contrast of 16 points.", "Between 0.5 and 5 eV, a small sphere of it in water absorbs with its most prominent peak at 1.44 eV, where its cross-section for each volume is 16 μm² per μm³ and ε is −3.0 + 7.3i for the polarisation that absorbs most. By 5 eV that cross-section has risen further, to 53. The sphere's plasmon needs ε₁ near −3.5 and a small ε₂.", "From 4.25 eV to 4.98 eV, ε₁ is negative for one polarisation and positive for another, and that is the widest of several such stretches. But to count as hyperbolic it has to be larger in size than ε₂ in both, and no such range is 0.05 eV wide. Within that stretch it comes nearest at 4.64 eV, where ε is 1.5 + 9.5i across c and −2.5 + 8.9i along c."]}, "run_times": {"this_property": ["r²SCAN single point with independent-particle optics (10 atoms, 484 k-points, 242-point k-mesh for the optics, 123 bands, k·p interpolation between the k-points): 80 s on 4 vCPUs (AMD EPYC)."]}}